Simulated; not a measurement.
{"formula": "Na3Si17", "space_group": "Fd-3m", "property": "sound speeds, the Debye temperature, and rough estimates of the thermal conductivity", "method": {"name": "Christoffel's equation for sound, starting from the crystal as relaxed in AM05", "program": "VASP 6.6.1", "in_general": "The elastic constants, from strained cells in the ground state's own method, give the speeds and the Debye temperature. Cahill's model gives the conductivity of a glass, and Slack's formula a rough one for the crystal, with no scattering calculated and the anharmonicity guessed from Poisson's ratio. In our test on 51 measured crystals, with r²SCAN's elastic constants, Slack's was typically off by a factor of 2.6, either way. The ground state's own program gives the stresses. Our own scripts fit the elastic constants to them, and apply the published formulas."}, "caution": "Some of these results are doubtful; see the notes after them.", "structure": {"origin_choice": 2, "cell": {"a": 14.692}, "sites": [["Na", "8a", 0.125, 0.125, 0.125], ["Na", "16d", 0.5, 0.5, 0.5], ["Si", "8b", 0.375, 0.375, 0.375], ["Si", "32e", 0.2821, 0.2821, 0.2821], ["Si", "96g", 0.0675, 0.0675, 0.8711]], "relaxed_in": "AM05", "starting_structure": "a measured one from the Crystallography Open Database"}, "values": {"longitudinal_sound_speed_of_a_polycrystal_in_km/s": null, "shear_sound_speed_of_a_polycrystal_in_km/s": null, "Debye_mean_of_the_sound_speeds_in_km/s": null, "highest_sound_speed_in_any_direction_in_km/s": null, "lowest_sound_speed_in_any_direction_in_km/s": null, "acoustic_impedance_of_a_polycrystal_in_MRayl": null, "Debye_temperature_from_the_elastic_constants_in_K": null, "least_lattice_thermal_conductivity_at_300_K_by_Cahill's_model_in_W/(m_K)": null, "lattice_thermal_conductivity_at_300_K_by_Slack's_formula_in_W/(m_K)": null}, "notes_on_the_results": {"notes": ["Sound, from the elastic constants by VASP's AM05: there are no speeds to give.", "Stiffness: a strain of about 2% moves atoms by up to 0.49 Å, too far for the stresses to be taken as linear in it, so there are no reliable elastic constants. The crystal is very soft along that motion, or unstable. Atoms of the site Na1 move furthest, one of them roughly along b, under the strain ε₂ = +2%, ε₅ = −3%.", "A linear fit to the stresses all the same gives, in GPa, C₁₁ = 137, C₁₂ = 48.3, C₄₄ = 44.6 (atoms relaxed under strains of about 2%). Hill's mean of those gives a bulk modulus of 78.0 GPa and a shear modulus of 44.6 GPa. These numbers may be far off, and don't count as results."]}, "run_times": {"this_calculation": ["The learned potential PET-OMat, finite-difference Hessian to precondition DFT's relaxation, 2 runs (40 atoms): 13 s each on 4 vCPUs (AMD EPYC).", "VASP, AM05 relaxation in a fixed cell for the elastic constants, 2 runs (40 atoms, 6×6×6 k-mesh): 41 min (8 steps) and 52 min (12 steps) on 32 vCPUs (AMD EPYC).", "Together these used 49 vCPU-hours."]}}